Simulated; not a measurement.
{"formula": "SrAlOsO6", "space_group": "P312", "property": "orbital make-up of the electronic states", "method": {"name": "r²SCAN, with Löwdin's projections of the states", "program": "our DFT code", "known_error": "In our tests on 61 crystals, our DFT code and VASP agreed within 0.05 eV on a centre and 1 point on a share nine times in ten, but another choice of orbitals often changes a share by 10 to 60% of itself, and typically moves a centre by 0.1 eV, or by 0.3 for an early metal's d and 0.7 for a metal's p."}, "notes": ["Our DFT code projects the states on free atoms' orbitals, made orthogonal by Löwdin's method, and our own script averages over energy, so counts and shares are approximate.", "A shell's centre is the mean energy of the middle 80% of its filled states, over all its element's atoms, and its marks are the means around their 10% and 90% points. Its count includes its share of the bonds, so a formally empty shell has one too.", "What a shell has below the lowest energy that is counted, as in the 2s bands of N, O and F, is left out, so its count can be short.", "Energies are from the valence-band top, and states are counted down to −12 eV. A shell may have gaps between its marks, so its centre is a mean and needn't be a level. Weight in a distant band can pull a mark far out, and the centre too.", "The shares of the highest filled and the lowest empty state are means over any states that are degenerate with them. Those within 0.3 eV can differ, since a flatter band nearby can outweigh that state.", "The rest of the states lies in shells that aren't named, such as most elements' outer s, or in no orbital, as between the atoms. Most metals' empty p shells aren't projected on, so their neighbours' counts and shares take in part of that weight.", "The empty d shell of Sr is projected on for the shares, and not for the counts.", "The d shell of Sr is wide enough to take in part of the neighbours' states, so its weight in the filled states can be too high.", "These states are calculated without spin–orbit coupling, which would split Os 5d, and could mix or swap the make-up of the band edges.", "The remaining notes are on the crystal's structure and ground state.", "The ground state's two gaps alone don't show whether spin–orbit coupling has inverted the bands.", "With spin–orbit coupling a gap in r²SCAN is usually too narrow, unless the bands are inverted, so it needn't be nearer the real one than the gap without.", "The magnetic orders were compared without spin–orbit coupling, which is strong on Os, and can change which is lowest.", "r²SCAN can choose the wrong magnetic order, or give one to a crystal that really has none."], "caution": "The crystal's structure or ground state is in some doubt; see the notes after the results.", "values": {"filled_shells": {"Al 3p": {"electrons_per_atom": 0.6, "centre_eV": -5.28, "lower_mark_eV": -7.4, "upper_mark_eV": -2.8}, "Os 5d": {"electrons_per_atom": 4.8, "centre_eV": -6.31, "lower_mark_eV": -7.4, "upper_mark_eV": -1.8}, "O 2p": {"electrons_per_atom": 4.9, "centre_eV": -3.73, "lower_mark_eV": -6.9, "upper_mark_eV": -2.0}}, "shares_within_0.3_eV_of_the_valence_band_top_percent": {"O 2p": 49, "Os 5d": 45, "Sr 4d": 2, "Al 3p": 1, "the rest": 3}, "shares_within_0.3_eV_of_the_conduction_band_bottom_percent": {"Os 5d": 49, "O 2p": 44, "Sr 4d": 2, "Al 3p": 1, "the rest": 4}, "shares_of_the_highest_filled_state_percent": {"O 2p": 53, "Os 5d": 42, "Sr 4d": 2, "Al 3p": 1, "the rest": 2}, "shares_of_the_lowest_empty_state_percent": {"Os 5d": 50, "O 2p": 40, "Sr 4d": 3, "Al 3p": 1, "the rest": 5}}, "structure": {"cell": {"a": 5.046, "c": 5.339}, "sites": [["Sr", "1a", 0, 0, 0], ["Al", "1d", "1/3", "2/3", 0.5], ["Os", "1f", "2/3", "1/3", 0.5], ["O", "6l", 0.3903, 0.0015, 0.6981]], "relaxed_in": "r²SCAN", "starting_structure": "a calculated one from the Alexandria database"}, "ground_state": {"method": "r²SCAN", "program": "our DFT code", "energy_above_hull_meV_per_atom": 20, "magnetic_order": "antiferromagnetic"}, "notes_on_the_results": {"notes": ["The remaining notes are on the crystal's structure and ground state.", "Without a U, the gap in r²SCAN of a compound with moments on an open d shell can be several times too narrow."]}, "run_times": {"this_property": ["Our DFT code, r²SCAN single point with density of states, 2 runs (18 atoms, 175 k-points, 768-point k-mesh for the density of states, spin-polarised): 2.4 to 4.6 min each on 16 vCPUs (Intel Xeon).", "Of these, the runs added for the analysis of the shells (methods run: r²SCAN) used 74 vCPU-minutes.", "Of these, the runs added for the analysis of the band edges (methods run: r²SCAN) used 38 vCPU-minutes.", "A calculation may also rest on runs that weren't added for it."]}}